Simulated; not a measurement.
{"property": "capture of carriers at a defect's level", "host": "4H-SiC", "formula": "SiC", "space_group": "P6_3mc", "defect": "Cl on a site of C next to Ga on a site of Si", "symbol": "Cl_C–Ga_Si", "level": "(0/-1)", "lies_on": "the hexagonal site of C and the hexagonal site of Si", "series": ["Capture at the levels of Cl_C–Ga_Si in 4H-SiC", "Capture at the (0/-1) level of Cl_C in 4H-SiC, alone and with a neighbouring defect", "Capture at the (0/-1) level of Ga_Si in 4H-SiC, alone and with a neighbouring defect"], "method": "Every value is calculated by DFT, and not measured, in our plane-wave PAW DFT code. Each is under its method's name: the screened hybrid HSE06; DD-r²SCAN, which is r²SCAN with a share of 1/ε∞ = 0.151 of unscreened exact exchange; the middle-range hybrid HISS; or plain r²SCAN, whose gap is too narrow. The cell has 160 sites, on r²SCAN's lattice, with a shifted 2×2×2 k-mesh and smooth cutoffs centred on 390 eV (HSE06, DD-r²SCAN, HISS and r²SCAN). Each charge's start came from a search of many sites, shapes and spins in r²SCAN and HSE06, on an earlier build. HSE06 relaxed those starts. To find two states that a downhill path joins, one charge's structure is then given the other charge and relaxed. Each method relaxed both states at those spins, and followed each along the line through the minima, with closed shells kept unpolarised. Lower electronic states were searched for at both minima's structures, and not at the other points. The points take a looser SCF tolerance than the default, which moved a test's energy by under 0.2 meV. Where the carrier leaves its orbital on the defect, the difference of the two curves is extended as a straight line. Levels have Kumagai and Oba's correction (Phys. Rev. B 89, 195205), and count from that method's own band edges. The ions beyond the cell are added, as a second vibration that a point charge displaces, to the relaxation energies, Huang–Rhys factors, light, barriers and cross-sections. Cross-sections follow Alkauskas, Yan and Van de Walle (Phys. Rev. B 90, 075202), on each method's anharmonic curves. All take HSE06's electron–phonon coupling with the bands within 26 meV of the edge, uncorrected for the cell's charge, and a point charge's Sommerfeld factor at HSE06's harmonic mean mass. That analysis is by our own code. There is no spin–orbit coupling, dispersion term, vibrational entropy or narrowing of the gap by vibrations.", "lab_check": {"result": "This kind missed most of the marks that were set before it was compared with measurements. Only its levels passed. The figures are HSE06's, mostly for Si, Ge and GaN, and no gate oxide or silicon nitride was checked.", "levels": "Passed in HSE06 and DD-r²SCAN, and missed in the other two. 55 of 57 were found, and missed by 0.13 eV on average (10% of the gap), and by up to 0.67. DD-r²SCAN's missed by 0.13, HISS's by 0.18 and r²SCAN's by 0.28. Differences within a host missed by 0.14 eV, which is 90% of their mean size, though those over 0.2 eV had the right sign in 93% of pairs. The only three in oxides (Ga₂O₃ and ZnO) were all about 0.4 eV too shallow (34 to 71% of their depth). HSE06's gaps of GaN and AlN are 8% too narrow, and the other hybrids' 5 to 16% too wide. Oxides' gaps may be further off.", "relaxation_energies": "Missed. 20 were too large by 0.17 eV on average (53% of the measured mean), as an offset and not a factor, and the other hybrids' were larger still. In GaN about 0.07 eV of that comes from how the measured ones are defined. Changes within a host were good to 28%, and those over 0.1 eV had the right sign in 96% of pairs. Ten phonon energies were 37% too low, largely as they leave out the ions beyond the cell.", "light": "Missed. All 16 energies were too low, by 0.45 eV on average (17%; DD-r²SCAN's missed by 12% and HISS's by 11%) and by up to 1.3 in ZnO, though changes over 0.2 eV within a host all had the right sign. Ten widths in GaN were within 11% on average, but their order was unreliable.", "cross_sections": "Missed badly. 30 of 44 got a value. The 16 that release under three times their relaxation energy were off by a median factor of 10, and by up to 10⁵. The other 14 were off by a median factor of about 6,000, and by up to 10¹⁰ or more, nearly all too low, as were all 7 at attractive centres.", "barriers": "Missed. The cross-sections' own had a value for only 11, which missed by 0.02 eV on average, or as much as their size. Of the 16 classical barriers on the curves, 8 were under 0.1 eV, and the rest were 0.12 to 2.3 eV. So a high barrier or a small cross-section here doesn't show that the real capture is slow."}, "known_error": "A random sample, of 69 levels of 25 defects, was repeated in HSE06 in a cell about twice as large, at one k-point. In gaps over 2 eV the levels moved by 0.3% of the gap on average, the relaxation energies by 1.5% of their mean and the barriers by 5% of theirs. In narrower gaps those were 1.3%, 7% and 27%, the last mostly in a few cases. Cross-sections typically moved under twofold, but at worst by over 10⁵ (in Ge). By the later, fuller set of those repeats, about one in nine distances between the minima, and one in seven Huang–Rhys factors, moved by 10% or more. Searching 26 crossings in all coordinates changed their barriers by about 20% of their mean, and lowered 5 by over 0.1 eV. In a small cell, VASP's HSE06 repeated 172 sums of the two relaxation energies to 0.3% of their mean in the wider gaps, and to 0.5% in the narrower. In one more it ended in another electronic state, and was 55% higher. A barrier that rests on an extended curve is rough. Searching 61 defects again, with three times the random moves, found a lower state at 7 of their 183 stable charges (4%).", "definitions": "Q is the mass-weighted distance along the straight line from the higher charge's minimum (x = 0) to the lower's (x = 1). A charge's relaxation energy is its energy at the other's structure above its own minimum. Its phonon energy is from the cell's curvature along Q about that minimum, and its Huang–Rhys factor counts the phonons in its relaxation. A barrier on the curves is the least classical energy at which the two states meet, with the carrier at its band's edge. Tunnelling or a crossing off the line can make a real activation energy far lower, and a repulsive centre's field adds to it. Marcus's is (released − λ)²/4λ, for the mean relaxation energy λ, where the two are within twofold. A capture is inverted if it releases more than the final charge's relaxation energy. Light's energies are vertical ones, between the level and that band's edge. They're given where they lie in the gap and both charges keep the carrier on the defect, and don't show that it glows. A width is at half height, for a Gaussian. It takes one vibration along the line for all those in the cell, and so is narrower than they would give wherever soft and stiff ones both take part. A cross-section is for direct capture by many phonons alone, into one final structure, and is the coefficient over √(3kT/m), with the density-of-states mass. It leaves out capture through excited or hydrogen-like states, other vibrations, Auger capture and light, so a real one can be far larger. The carrier is taken to be in its band, though many oxides trap holes by themselves. A host's atom between the sites, with an empty site beside it, has sometimes just swung aside by about 1 Å, with its bonds whole. A small v is a vacancy.", "notes_with_values_in_HSE06_unless_they_name_another_method": ["Some of these results are doubtful; see the notes after them."], "band_gap_eV": {"HSE06": 3.14, "DD-r²SCAN": 3.5, "HISS": 3.68, "r²SCAN": 2.61}, "level_above_valence_band_eV": {"HSE06": 3.0, "DD-r²SCAN": 3.07, "HISS": 3.35, "r²SCAN": 2.52}, "distance_between_the_minima_u½Å": {"HSE06": 1.46, "DD-r²SCAN": 1.52, "HISS": 1.54, "r²SCAN": 1.45}, "longest_move_of_an_atom_Å": {"HSE06": 0.25, "DD-r²SCAN": 0.26, "HISS": 0.26, "r²SCAN": 0.24}, "part_of_each_relaxation_energy_from_ions_beyond_the_cell_eV": 0.09, "states": [{"charge": 0, "net_spin_μB": 0, "structure_in_HSE06": "One Ga lies 0.36 Å from a 4-fold site of Si, with 3 C at 1.93 Å and 1 Cl at 2.35 Å. One Cl lies on a 4-fold site of C, with 3 Si at 2.20 to 2.59 Å and 1 Ga at 2.35 Å. Those two atoms are 2.35 Å apart. Of the host's other atoms, these have drawn together: Si–Si from 3.08 to 2.49 Å, Si–Si from 3.08 to 2.47 Å and Si–Si from 3.08 to 2.47 Å.", "relaxation_energy_eV": {"HSE06": 0.6, "DD-r²SCAN": 0.67, "HISS": 0.75, "r²SCAN": 0.53}, "phonon_energy_meV": {"HSE06": 50, "DD-r²SCAN": 52, "HISS": 53, "r²SCAN": 49}, "Huang_Rhys_factor": {"HSE06": 11.0, "DD-r²SCAN": 12.0, "HISS": 13.0, "r²SCAN": 9.8}}, {"charge": -1, "net_spin_μB": 1, "structure_in_HSE06": "One Ga lies 0.31 Å from a 4-fold site of Si, with 3 C at 1.93 to 1.94 Å and 1 Cl at 2.32 Å. One Cl lies on a 4-fold site of C, with 3 Si at 2.15 to 2.59 Å and 1 Ga at 2.32 Å. Those two atoms are 2.32 Å apart. Of the host's other atoms, these have drawn together: Si–Si from 3.08 to 2.49 Å, Si–Si from 3.08 to 2.48 Å and Si–Si from 3.08 to 2.47 Å.", "relaxation_energy_eV": {"HSE06": 0.46, "DD-r²SCAN": 0.59, "HISS": 0.6, "r²SCAN": 0.47}, "phonon_energy_meV": {"HSE06": 46, "DD-r²SCAN": 48, "HISS": 49, "r²SCAN": 46}, "Huang_Rhys_factor": {"HSE06": 8.9, "DD-r²SCAN": 11.0, "HISS": 11.0, "r²SCAN": 9.0}}], "electron_capture": {"reaction": "Cl_C–Ga_Si(0) + e⁻ → Cl_C–Ga_Si(-1)", "centre": "neutral", "energy_released_eV": {"HSE06": 0.14, "DD-r²SCAN": 0.44, "HISS": 0.33, "r²SCAN": 0.09}, "barrier_rests_on_an_extended_curve_in": "DD-r²SCAN", "barrier_on_the_curves_eV": {"HSE06": 0.08, "DD-r²SCAN": 0.02, "HISS": 0.05}, "Marcus's_barrier_eV": {"HSE06": 0.07, "DD-r²SCAN": 0.01, "HISS": 0.04, "r²SCAN": 0.08}, "absorbed_light_that_frees_the_carrier_eV": {"HSE06": 0.74, "DD-r²SCAN": 1.11, "HISS": 1.08, "r²SCAN": 0.62}, "direct_multiphonon_cross_section_at_300_K_cm²": {"HSE06": 9.4e-17, "DD-r²SCAN": 1.2e-15, "HISS": 3.8e-16, "r²SCAN": 3.7e-17}, "its_range_among_the_hybrids_in_decades": 1.1, "in_HSE06": {"coupling_eV_per_u½Å": 0.024, "coupling_taken_at": "Cl_C–Ga_Si(-1)", "Sommerfeld_factor_at_300_K": 1.0, "coefficient_at_300_K_cm³_per_s": 1.9e-09, "cross_section_cm²": {"150 K": 6.4e-17, "450 K": 1.2e-16}, "its_activation_energy_near_300_K_eV": 0.02}}, "hole_capture": {"reaction": "Cl_C–Ga_Si(-1) + h⁺ → Cl_C–Ga_Si(0)", "centre": "attractive", "energy_released_eV": {"HSE06": 3.0, "DD-r²SCAN": 3.07, "HISS": 3.35, "r²SCAN": 2.52}, "barrier_rests_on_an_extended_curve_in": "HSE06 and r²SCAN", "barrier_on_the_curves_eV": {"HSE06": "over 2.5", "DD-r²SCAN": "not found, as too few points count", "HISS": "not found, as the level stops moving", "r²SCAN": "over 2.5"}, "Marcus's_barrier_eV": {"HSE06": "over 2.5", "DD-r²SCAN": 2.35, "HISS": "over 2.5", "r²SCAN": 2.05}, "emitted_light_eV": {"HSE06": 2.4, "DD-r²SCAN": 2.39, "HISS": 2.6, "r²SCAN": 1.99}, "its_width_at_0_K_eV": {"HSE06": 0.39, "DD-r²SCAN": 0.4, "HISS": 0.44, "r²SCAN": 0.35}, "doubts_on_the_cross_section": "In HSE06 the capture releases over three times its relaxation energy, where one vibration gives far too little, and other routes usually take over. An attractive centre often captures much faster through its hydrogen-like states.", "direct_multiphonon_cross_section_at_300_K_cm²": {"HSE06": "under 1e-24", "r²SCAN": "under 1e-24"}, "in_HSE06": {"coupling_eV_per_u½Å": 0.0011, "coupling_taken_at": "Cl_C–Ga_Si(-1)", "Sommerfeld_factor_at_300_K": 13.0}}, "agreement_between_methods": {"the_level_lies": {"in the gap's upper half": "HSE06, DD-r²SCAN, HISS and r²SCAN"}, "the_lower_barrier_on_the_curves_is": {"the electron's": "HSE06 and r²SCAN"}, "the_electron's_capture_is": {"not inverted": "HSE06, DD-r²SCAN, HISS and r²SCAN"}, "the_hole's_capture_is": {"inverted": "HSE06, DD-r²SCAN, HISS and r²SCAN"}, "range_of_λ_among_the_hybrids_as_percent_of_its_mean": 23}, "atoms_in_HSE06": {"orbital_that_takes_the_carrier": "By Löwdin's projections at x = 0.5 and one k-point, which can make like atoms differ, it has 28% on Si1 (mostly p), and 24% on the half of the atoms that is furthest from the defect.", "bonds_and_near_distances_that_change_most_Å_from_0_to_-1": ["Si1–Cl1 2.204 → 2.444", "Si3–Si1 2.853 → 2.630", "Si5–Si1 2.845 → 2.629", "Si4–Si1 2.851 → 2.639", "Si2–Cl1 2.209 → 2.151", "Ga1–Cl1 2.352 → 2.318"], "columns": "atom | place at x = 0, in Å from the defect's middle | move to x = 1, in Å | moments at x = 0 and 1, in μB | Bader charges likewise", "nearest_atoms": ["Ga1 | 0.00 0.00 -1.18 | 0.00 0.00 0.04 | 0.00 0.00 | 1.34 1.35", "Cl1 | 0.00 0.00 1.18 | 0.00 0.02 0.01 | 0.00 0.02 | -0.86 -0.83", "C1 | 0.00 -1.90 -1.50 | 0.00 0.00 0.00 | 0.00 0.00 | -2.60 -2.61", "C2 | -1.65 0.96 -1.50 | 0.00 0.00 0.00 | 0.00 0.00 | -2.61 -2.62", "C3 | 1.65 0.96 -1.49 | 0.00 0.00 0.00 | 0.00 0.00 | -2.62 -2.62", "Si1 | 1.82 1.07 1.81 | 0.20 0.11 0.09 | 0.00 0.24 | 2.85 2.43", "Si2 | -1.82 1.06 1.82 | 0.03 -0.03 -0.02 | 0.00 0.00 | 2.84 2.86", "C4 | 1.56 0.92 3.62 | -0.02 -0.01 0.04 | 0.00 0.04 | -2.87 -2.92", "Si3 | 3.11 1.80 4.25 | -0.01 0.00 -0.03 | 0.00 0.07 | 2.85 2.83", "Si4 | 4.66 0.91 1.70 | -0.03 0.01 0.01 | 0.00 0.07 | 2.86 2.84", "Si5 | 3.11 3.60 1.70 | -0.01 -0.03 0.01 | 0.00 0.07 | 2.86 2.84"]}, "curves_in_HSE06": {"columns": "x | Q in u½Å | the cell's energy in eV above its own minimum, of Cl_C–Ga_Si(0) | of Cl_C–Ga_Si(-1). Brackets mark a point that the curve leaves out, as one charge's electrons are changing their state there or before it, and a dash one that wasn't obtained.", "points": ["-1.69 | -2.48 | 2.648 | –", "-1.31 | -1.92 | 1.438 | –", "-0.91 | -1.33 | 0.633 | (1.011)", "-0.49 | -0.71 | 0.166 | (0.595)", "0.00 | 0.00 | 0.000 | (0.371)", "0.25 | 0.37 | 0.038 | 0.241", "0.50 | 0.73 | 0.144 | 0.118", "0.75 | 1.10 | 0.306 | 0.032", "1.00 | 1.46 | 0.511 | 0.000", "1.53 | 2.25 | 1.055 | 0.166", "2.01 | 2.93 | 1.673 | 0.562", "2.83 | 4.15 | (3.352) | 1.740", "3.17 | 4.64 | – | 2.640"]}, "host_crystal": {"primitive_cell_Å": ["3.0779 0.0000 0.0000", "-1.5390 2.6655 0.0000", "0.0000 0.0000 10.0772"], "supercell_matrix": [[0, 4, 0], [2, -1, -1], [-5, -2, 0]], "nearest_image_Å": 12.3, "means_over_directions_in_r²SCAN": {"optical_permittivity": 6.64, "static_permittivity": 10.0, "mean_longitudinal_optical_phonon_meV": 121}, "masses_of_one_band_and_valley_in_HSE06": {"electron": {"density_of_states": 0.35, "harmonic_mean": 0.34}, "hole": {"density_of_states": 1.6, "harmonic_mean": 0.68}}}, "notes_on_the_results": {"notes_with_values_in_HSE06_unless_they_name_another_method": ["At the other charge's structure Cl_C–Ga_Si(0) has a lower electronic state than the one whose values are given: by 0.06 eV in HSE06 (net spin 0 μB), 0.15 eV in DD-r²SCAN (net spin 0 μB), 0.11 eV in HISS (net spin 0 μB) and 0.09 eV in r²SCAN (net spin 0 μB).", "In HSE06, DD-r²SCAN and r²SCAN the curves leave out one or more points at or between the minima, from where the energy or slope breaks from their trend, so barriers beyond that are less sure.", "In HISS the level stops moving along the line before it reaches the valence band. An excited state, which an extended curve may follow, or other motions could still take it there, so this doesn't show that holes are captured slowly.", "In HISS the carrier changes its orbital on the defect between the minima. The curves keep to one orbital, so barriers beyond that change are less sure.", "In r²SCAN part of the carrier's orbital lies far from the defect's middle, so its values may depend on the cell's size."]}, "run_times": ["HSE06 relaxation and search for lower electronic states in our DFT code, 3 runs (160 atoms): 22 to 25 s each on one H100.", "HSE06 in our DFT code: both charges' relaxations, the points of both curves, and the searches for lower electronic states (160 atoms): 168 s on one H100.", "HSE06 relaxation of the perfect supercell, and band edges in the primitive cell, in our DFT code (160 atoms): 12 s on one H200.", "HSE06 electron–phonon couplings with the band edges in our DFT code (160 atoms): 123 s on one H100.", "DD-r²SCAN in our DFT code: both charges' relaxations, the points of both curves, and the searches for lower electronic states (160 atoms): 276 s on one H100.", "DD-r²SCAN relaxation of the perfect supercell, and band edges in the primitive cell, in our DFT code (160 atoms): 15 s on one H100.", "HISS in our DFT code: both charges' relaxations, the points of both curves, and the searches for lower electronic states (160 atoms): 217 s on one H100.", "HISS relaxation of the perfect supercell, and band edges in the primitive cell, in our DFT code (160 atoms): 33 s on one H200.", "r²SCAN in our DFT code: both charges' relaxations, the points of both curves, and the searches for lower electronic states (160 atoms): 938 s on 32 vCPUs (AMD EPYC 9755).", "r²SCAN relaxation of the perfect supercell, and band edges in the primitive cell, in our DFT code (160 atoms): 17 s on 32 vCPUs (AMD EPYC)."]}